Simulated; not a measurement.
{"formula": "Tl2VBr5", "space_group": "Cmcm", "property": "Bader charges", "method": {"name": "r²SCAN+U+rVV10 (U = 1 eV on V), with Bader's analysis of the density", "program": "our DFT code", "known_error": "In our tests on over 100 crystals, our DFT code's and VASP's mean charges of an element differed by 0.01 e in the median, and by about 0.3 e at most, in perchlorates, where our DFT code's match a calculation with all the electrons."}, "notes": ["A Bader charge is not an oxidation state: in a salt it's usually smaller, and in an alloy it also counts how the atoms share the space.", "Our own script averages the atoms' charges, and gives any maximum of the density on a bond between two like atoms of a non-metal or metalloid to those atoms.", "The values leave out spin–orbit coupling.", "The remaining notes are on the crystal's structure and ground state.", "In our tests on five chlorides and bromides, the gap in r²SCAN with a U was up to 1.5 eV too narrow.", "r²SCAN+U+rVV10 can choose the wrong magnetic order, or give one to a crystal that really has none."], "values": {"mean_charges_e": {"Tl": 0.72, "V": 1.63, "Br": -0.61}, "mean_basin_volumes_Å3": {"Tl": 31.8, "V": 10.4, "Br": 34.3}}, "structure": {"cell": {"a": 11.432, "b": 8.936, "c": 10.033}, "sites": [["Tl", "8g", 0.2294, 0.247, 0.25], ["V", "4a", 0, 0, 0], ["Br", "4c", 0, 0.9144, 0.25], ["Br", "8e", 0.2225, 0, 0], ["Br", "8f", 0, 0.2739, 0.055]], "relaxed_in": "r²SCAN+U+rVV10 (U = 1 eV on V)", "starting_structure": "a calculated one, made by putting other elements into a structure from the Materials Project or the Crystallography Open Database and relaxing it with the learned potential PET-OMat"}, "ground_state": {"method": "r²SCAN+U+rVV10", "program": "our DFT code", "energy_above_hull_meV_per_atom": 27, "magnetic_order": "antiferromagnetic"}, "notes_on_the_results": {"notes": ["The basins leave out 4% of the cell, where the density is under 0.001 electrons per bohr³."]}, "run_times": {"this_property": ["Our DFT code, r²SCAN+U+rVV10 single point with Bader charges (32 atoms, 48 k-points, spin-polarised): 4.1 min on 16 vCPUs (Intel Xeon)."]}}